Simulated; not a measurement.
{"formula": "Ba3In4Ge4", "space_group": "Immm", "property": "plasma frequency and Fermi velocity", "method": {"name": "r²SCAN", "program": "The DFT code and BoltzTraP2 26.3.1", "known_error": "In our tests on 28 metals, its plasma frequencies missed the measured ones by 13% in the median and were mostly too high, most of all in the magnets Fe and FeSn, at 1.7 and 2.6 times the measured."}, "notes": ["BoltzTraP2 interpolated the bands from 766 irreducible k-points. The sums over the Fermi surface are at 300 K, without spin–orbit coupling. The plasma frequency is Drude's, unscreened. All electrons are taken to have one mean free path λ, which isn't calculated. Correlations that make electrons heavier are left out."], "structure": {"cell": {"a": 5.258, "b": 7.605, "c": 15.849}, "sites": [["Ba", "2a", 0, 0, 0], ["Ba", "4j", 0.5, 0, 0.3774], ["In", "8l", 0, 0.3009, 0.33], ["Ge", "4h", 0, 0.1708, 0.5], ["Ge", "4i", 0, 0, 0.2132]], "relaxed_in": "r²SCAN", "starting_structure": "a calculated one from the Alexandria database"}, "values": {"plasma_frequency_eV": 3.4, "rms_fermi_velocity_1e5_m_per_s": 6.94, "resistivity_times_mean_free_path_1e-16_ohm_m2": 31.3, "lowest_plasma_frequency_eV": 2.95, "highest_plasma_frequency_eV": 3.69, "resistivity_times_mean_free_path_along_best_axis_1e-16_ohm_m2": 26.2, "resistivity_times_mean_free_path_along_worst_axis_1e-16_ohm_m2": 40.8}, "ground_state": {"method": "r²SCAN", "program": "dft", "energy_above_hull_meV_per_atom": 119, "magnetic_order": "none"}, "notes_on_the_results": {"notes": ["The plasma frequency is 3.69 eV along b, 3.52 along a and 2.95 along c, with a root mean square of 3.40. On their own k-mesh, these sums have 0.26 states per eV and atom at the Fermi level.", "The resistivity times λ is 26.2 × 10⁻¹⁶ Ω m² along b, 30.1 along a and 40.8 along c, with a harmonic mean of 31.3."]}, "run_times": {"this_property": ["r²SCAN single point with band energies, 7 runs (11 atoms, 135 k-points): from 8 s (bands at 50 k-points) to 44 s (bands at 320 k-points) on 16 vCPUs (Intel Xeon), summing to 3.3 min.", "BoltzTraP2, band interpolation and Boltzmann transport, 4 runs (11 atoms): from 3 s (4 bands, 50 irreducible k-points) to 6 s (5 bands, 766 irreducible k-points) on 4 vCPUs (AMD EPYC), summing to 18 s.", "Together these used 54 vCPU-minutes."]}}